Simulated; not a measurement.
{"formula": "CrB", "space_group": "I4_1/amd", "property": "a calculation that gave no result", "of": {"calculation": "the phonons' Boltzmann equation", "settings": {"functional": "r2SCAN", "temperature": 300, "grain": 100}}, "method": {"name": "the phonons' Boltzmann equation, for the crystal as relaxed in r²SCAN", "program": "dft"}, "caution": "The crystal's structure or ground state is in some doubt; see the notes after the results.", "structure": {"origin_choice": 2, "cell": {"a": 2.907, "c": 15.594}, "sites": [["Cr", "8e", 0, 0.25, 0.0724], ["B", "8e", 0, 0.25, 0.2174]], "relaxed_in": "r²SCAN", "starting_structure": "a calculated one from the Materials Project"}, "ground_state": {"method": "r²SCAN", "program": "dft", "energy_above_hull_meV_per_atom": 0, "magnetic_order": "antiferromagnetic", "kind_of_order_is_decided_in_this_method": false}, "notes_on_the_results": {"notes": ["The conductivity isn't settled, since in 2 of the first 2 pairs of displaced supercells the electrons settled with other magnetic moments than the crystal's at rest. The supercells have other k-points and another smearing than the ground state, which can change a metal's moments too.", "The remaining notes are on the crystal's structure and ground state.", "The magnetic order is undecided, since the lowest states are too close to rank with confidence. DFT often gives a metal weak moments that the real one lacks, so this one's may not be real."]}, "run_times": {"this_calculation": ["Drawing of randomly displaced supercells: 2 s on 4 vCPUs (Intel Xeon).", "r²SCAN single point, 2 runs (spin-polarised): 6.5 min (48 atoms, 45 k-points) and 13 min (80 atoms, 3×3×3 k-mesh) on 16 vCPUs (AMD EPYC).", "r²SCAN single point, 2 runs (spin-polarised): 12 min (48 atoms, 45 k-points) and 35 min (80 atoms, 3×3×3 k-mesh) on 32 vCPUs (AMD EPYC).", "r²SCAN single point, with its SCF unconverged (80 atoms, 3×3×3 k-mesh, spin-polarised): 23 min on 16 vCPUs (AMD EPYC).", "Together these used 36 vCPU-hours."]}}